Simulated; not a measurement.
{"formula": "La2O2Te", "space_group": "I4/mmm", "property": "relaxed structure and ground state", "method": {"name": "BLYP", "program": "dft", "in_general": "The crystal is relaxed with density functional theory in a plane-wave PAW code, using BLYP, a GGA functional, with spin. DFT starts from a learned potential's guess (PET-MAD or PET-OMat) where that lies near the starting structure, and from the starting structure too where the guess goes far. A few collinear magnetic orders are tried wherever a moment survives, and the relaxation keeps the starting symmetry unless such an order lowers it. All this is at 0 K, for perfectly ordered crystals, without zero-point energy, spin–orbit coupling, a Hubbard U or long-range dispersion forces.", "caveats": ["Spin–orbit coupling, which is left out, may narrow this gap. In our tests on 257 tellurides, pooled over methods from PBE and r²SCAN to hybrids and G₀W₀, it took 0.2 eV off the gap in the median, and up to 0.6."]}, "structure": {"cell": {"a": 4.199, "c": 13.503}, "sites": [["La", "4e", 0, 0, 0.3394], ["O", "4d", 0, 0.5, 0.25], ["Te", "2a", 0, 0, 0]], "relaxed_in": "BLYP", "starting_structure": "a measured one from the Crystallography Open Database", "before_relaxation": {"space_group": "I4/mmm", "cell": {"a": 4.123, "c": 13.096}, "sites": [["La", "4e", 0, 0, 0.3417], ["O", "4d", 0, 0.5, 0.25], ["Te", "2a", 0, 0, 0]]}}, "values": {"volume_Å3_per_atom": 23.81, "density_g_per_cm3": 6.1, "formation_energy_eV_per_atom": -3.106, "band_gap_eV": 2.05, "least_direct_gap_eV": 2.16, "magnetic_order": "none"}, "measured": ["Measured at an unlisted temperature: a = 4.123 Å and c = 13.096 Å (Weber and Schleid, Zeitschrift für anorganische und allgemeine Chemie 625, 1833, 1999; COD 1522145). The relaxed volume is 6.9% larger. In the measured cell, the relaxed fractional coordinates put every atom within 0.03 Å of its measured place."], "notes_on_the_results": {"notes": ["Relaxed La₂O₂Te: space group I4/mmm, 5 atoms in the primitive cell, 23.81 Å³ per atom, 6.10 g/cm³", "Neighbours: La has 4 O at 2.42 Å and 4 Te at 3.68 Å [LaO₄Te₄ square antiprism]. O has 4 La at 2.42 Å. Te has 8 La at 3.68 Å. The shortest La–La distance is 3.83 Å.", "Formation energy: −3.106 eV per atom, from double hcp La (space group P6_3/mmc), O₂ molecules and trigonal Te (space group P3_121).", "Magnetism: no moments survive from a start with parallel spins.", "Band gap (BLYP): 2.05 eV, indirect, from a point near k = (0.35, 0, 0) to the zone-boundary point k = (0, 0, 1). The least direct gap is 2.16 eV, at Γ. Spin–orbit coupling, which is left out, may narrow this gap. In our tests on 257 tellurides, pooled over methods from PBE and r²SCAN to hybrids and G₀W₀, it took 0.2 eV off the gap in the median, and up to 0.6. Here k is in the reciprocal axes of the conventional cell."]}, "run_times": {"this_calculation": ["BLYP single point, 2 runs (5 atoms): 8 s (400 k-points) and 13 s (100 k-points, spin-polarised) on 4 vCPUs.", "BLYP relaxation (5 atoms, 100 k-points, 6 steps): 6 s on 4 vCPUs (AMD EPYC).", "BLYP single point with band energies, 6 runs (5 atoms, 72 k-points): from 4 s (bands at 17 k-points) to 10 s (bands at 6 k-points) on 4 vCPUs, summing to 38 s.", "Together these used 4.3 vCPU-minutes."]}}